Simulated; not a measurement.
{"formula": "MgRhTeO6", "space_group": "P-31c", "property": "surface energy and work function", "of": {"face": "(0 0 0 1)", "termination": "half a plane of Mg, with 3 O at 1.19 Å beneath it as cut"}, "method": {"name": "r²SCAN on a slab", "program": "dft", "known_error": "In our r²SCAN tests on four faces of Fe and Ni, work functions were 0.25 to 1.0 eV too low, and Fe's mean surface energy matched measurement; other magnets' are untested."}, "notes": ["The slab was started in the crystal's magnetic order, and no other was tried at the face.", "The surface stress is rough: in our test on one face of a metal, it went from 0.8 to 1.9 N/m with the mesh and the thickness.", "The moments are sizes, for each element's outermost atoms, however deep those lie. Each is within a sphere whose radius is about 0.4 of its atom's shortest bond, so a change in that bond at the face changes the value by that alone.", "The cut leaves half of one plane on each side, and a face that ends in a whole plane can have very different values.", "The cut breaks 13.3 Mg–O (2.14 Å) bonds per nm², for the two new faces together.", "The slab is bare and stoichiometric. A learned potential (PET-OMat) chose its cut and starting positions, from which r²SCAN relaxed it. A reconstruction may have been missed, and no other thickness was tried.", "The values leave out spin–orbit coupling.", "The remaining notes are on the crystal's structure and ground state.", "Without a U, r²SCAN can turn an insulating oxide or halide with moments into a metal.", "The magnetic orders were compared without spin–orbit coupling, which is strong on Rh, and can change which is lowest.", "r²SCAN can give a metal moments that are too large, or that the real one lacks, and can choose the wrong order."], "caution": "Some of these results are doubtful; see the notes after them.", "structure": {"cell": {"a": 5.1, "c": 8.914}, "sites": [["Mg", "2b", 0, 0, 0], ["Rh", "2c", "1/3", "2/3", 0.25], ["Te", "2d", "2/3", "1/3", 0.25], ["O", "12i", 0.0068, 0.3519, 0.6329]], "relaxed_in": "r²SCAN", "starting_structure": "a calculated one from the Alexandria database", "slab": {"atoms": 72, "thickness_A": 17.8, "surface_cell": {"a": 5.1, "b": 8.83, "gamma": 90.0}}}, "values": {"surface_energy_J_per_m2": 0.62, "work_function_eV": 7.63, "tensile_surface_stress_averaged_over_directions_N_per_m": -3.2, "outer_atoms_move_out_from_slab_middle_A": {"Mg": -1.6}, "moment_within_spheres_of_topmost_atoms_μB": {"Rh": 0.47}, "their_moment_within_spheres_in_the_crystal_μB": {"Rh": 0.45}}, "ground_state": {"method": "r²SCAN", "program": "dft", "energy_above_hull_meV_per_atom": 57, "magnetic_order": "ferromagnetic"}, "notes_on_the_results": {"notes": ["Relaxing moves Mg atoms by up to 1.6 Å, so the values are of a face that has rearranged, and may no longer end as it was cut."]}, "run_times": {"this_property": ["The learned potential PET-OMat, first guess at the structure, which DFT may not use (18 atoms): 11 s on 4 vCPUs (AMD EPYC).", "The learned potential PET-OMat, screening and relaxations of candidate slabs, 4 runs: from 1.8 min (at most 96 atoms, 1 face) to 7.8 min (at most 96 atoms, 11 faces) on 16 vCPUs (AMD EPYC), summing to 19 min.", "r²SCAN relaxation in a fixed cell, 3 runs (spin-polarised, cell with vacuum): from 1.8 min (54 atoms, 40 k-points, 6 steps) to 5.6 min (72 atoms, 40 k-points, 6 steps) on 16 vCPUs, summing to 12 min.", "r²SCAN single point, 6 runs (spin-polarised): from 66 s (18 atoms, 1,155 k-points) to 6.3 min (72 atoms, 55 k-points, cell with vacuum) on 16 vCPUs, summing to 23 min.", "Together these used 14 vCPU-hours.", "These runs were for 3 cuts of its faces together."]}}